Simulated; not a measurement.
{"formula": "PrTeCl", "space_group": "P4/nmm", "property": "phonon spectrum", "method": {"name": "harmonic phonons by finite displacements in r²SCAN+rVV10", "program": "Our DFT code for the forces and phonopy 4.13 for the interpolation, with our own scripts for the force constants and sums", "known_error": "In our tests of r²SCAN on insulators without moments, the highest optical frequency at Γ, without any longitudinal shift, was typically 1.3% from the measured one (91 crystals) and the entropy at 298 K 1.2% (62), with nine in ten within about 6 and 4%, but one soft polar mode was 30% too low."}, "notes": ["The force constants are from frozen waves at 8 distinct wavevectors, on a superlattice that is at least 12 Å across.", "The LO–TO splitting is from Born charges and ε∞ found by perturbation theory in our DFT code with r²SCAN.", "The sums over the modes are given whether or not the crystal survives to each temperature, and leave out anharmonicity and thermal expansion.", "The sums also lack the part of the 4f electrons that are held in the core.", "An instability between the calculated wavevectors could be missed, as could a weak one to a uniform strain.", "The Debye temperature is that of a Debye spectrum with the same mean frequency, and can lie far from the usual one, which rests on the sound waves.", "The dispersion's lines are in the reciprocal axes of the conventional cell, and run from Γ up to the wave that doubles the primitive cell. A point with * is interpolated, which is least sure for the lowest branches, and can make a real mode imaginary. At ζ = 0 the longitudinal modes have their shift for that direction.", "Our tests of these vibrations against measurement had no crystal with a partly filled 4f shell in the core.", "The values leave out spin–orbit coupling.", "The remaining notes are on the crystal's structure and ground state.", "Pr is calculated as trivalent, with its 4f electrons held in the core, so their moment and levels are left out. Its PAW file is pslibrary's, regenerated with an added f projector that was set by agreement with VASP.", "With spin–orbit coupling a gap in r²SCAN+rVV10 is usually too narrow, so it needn't be nearer the real one than the gap without.", "The ground state's values with spin–orbit coupling are our DFT code's without it, plus the changes that VASP finds in r²SCAN, since our DFT code can't add it with our PAW files that hold 4f electrons in the core."], "caution": "The crystal's structure or ground state is in some doubt; see the notes after the results.", "structure": {"origin_choice": 2, "cell": {"a": 4.484, "c": 8.239}, "sites": [["Pr", "2c", 0.25, 0.25, 0.2397], ["Te", "2c", 0.25, 0.25, 0.6363], ["Cl", "2a", 0.75, 0.25, 0]], "relaxed_in": "r²SCAN+rVV10", "starting_structure": "a calculated one from the Materials Project"}, "values": {"has_imaginary_modes": false, "highest_frequency_cm-1": 270, "optical_frequencies_at_gamma_cm-1": [67, 67, 99, 99, 114, 114, 118, 134, 144, 150, 150, 160, 207, 253, 253], "frequencies_at_zone_boundary_cm-1": {"Z": [42, 42, 44, 44, 81, 91, 108, 108, 111, 111, 118, 148, 148, 160, 167, 250, 253, 253], "M": [70, 70, 80, 80, 101, 101, 104, 104, 107, 107, 126, 126, 127, 127, 179, 179, 270, 270], "R": [74, 74, 82, 82, 93, 93, 94, 94, 132, 132, 140, 140, 184, 184, 211, 211, 213, 213], "A": [76, 76, 80, 80, 83, 83, 107, 107, 116, 116, 125, 125, 128, 128, 179, 179, 267, 267], "X": [80, 80, 81, 81, 95, 95, 102, 102, 122, 122, 139, 139, 183, 183, 211, 211, 215, 215]}, "dispersion_cm-1": {"(ζ, 0, 0)": {"ζ = 0": [0, 0, 0, 67, 67, 99, 112, 114, 114, 118, 134, 144, 150, 160, 190, 207, 253, 253], "ζ = 1/8*": [21, 25, 37, 68, 75, 99, 111, 113, 116, 120, 134, 141, 154, 161, 190, 205, 251, 251], "ζ = 1/4*": [41, 48, 70, 74, 90, 99, 108, 108, 118, 120, 133, 141, 167, 169, 192, 199, 243, 243], "ζ = 3/8*": [61, 67, 80, 92, 97, 99, 100, 101, 116, 125, 133, 142, 175, 189, 191, 200, 229, 231], "ζ = 1/2": [80, 80, 81, 81, 95, 95, 102, 102, 122, 122, 139, 139, 183, 183, 211, 211, 215, 215]}, "(ζ, ζ, 0)": {"ζ = 0": [0, 0, 0, 67, 67, 99, 112, 114, 114, 118, 134, 144, 150, 160, 190, 207, 253, 253], "ζ = 1/8*": [25, 29, 55, 73, 78, 98, 112, 112, 116, 124, 133, 141, 146, 163, 197, 203, 241, 256], "ζ = 1/4": [46, 54, 86, 93, 95, 97, 104, 104, 114, 120, 130, 135, 140, 170, 193, 202, 228, 261], "ζ = 3/8*": [63, 72, 84, 87, 97, 99, 103, 105, 119, 120, 124, 127, 130, 144, 176, 183, 259, 267], "ζ = 1/2": [70, 70, 80, 80, 101, 101, 104, 104, 107, 107, 126, 126, 127, 127, 179, 179, 270, 270]}, "(0, 0, ζ)": {"ζ = 0": [0, 0, 0, 67, 67, 99, 99, 114, 114, 118, 144, 150, 150, 152, 160, 249, 253, 253], "ζ = 1/8*": [11, 11, 22, 65, 65, 100, 100, 114, 114, 118, 135, 149, 149, 157, 160, 249, 253, 253], "ζ = 1/4*": [22, 22, 44, 59, 59, 103, 103, 113, 113, 118, 122, 149, 149, 160, 163, 250, 253, 253], "ζ = 3/8*": [33, 33, 52, 52, 65, 105, 106, 106, 112, 112, 118, 148, 148, 160, 166, 250, 253, 253], "ζ = 1/2": [42, 42, 44, 44, 81, 91, 108, 108, 111, 111, 118, 148, 148, 160, 167, 250, 253, 253]}}, "density_of_states": {"bin_width_cm-1": 20, "percent_of_modes": [0, 1, 4, 12, 16, 16, 16, 6, 7, 7, 4, 3, 5, 2]}, "mean_frequency_cm-1": 132, "mean_frequency_by_element_cm-1": {"Pr": 104, "Te": 101, "Cl": 191}, "debye_temperature_of_the_mean_frequency_K": 253, "widest_gap_cm-1": 0, "zero_point_energy_meV_per_atom": 24.6, "vibrational_free_energy_meV_per_atom": {"50 K": 24, "100 K": 19, "200 K": -5, "298 K": -40, "600 K": -192, "1000 K": -453}, "vibrational_entropy_J_per_K_mol_atoms": {"50 K": 5.1, "100 K": 15.1, "200 K": 29.6, "298 K": 39.0, "600 K": 56.1, "1000 K": 68.8}, "isochoric_heat_capacity_J_per_K_mol_atoms": {"50 K": 10.1, "100 K": 18.4, "200 K": 22.9, "298 K": 24.0, "600 K": 24.7, "1000 K": 24.9}, "isochoric_specific_heat_at_298_K_J_per_g_K": 0.237, "mean_on_site_force_constant_N_per_m": {"Pr": 100, "Te": 83, "Cl": 81}, "rms_displacement_along_one_axis_at_298_K_Å": {"Pr": 0.087, "Te": 0.09, "Cl": 0.096}, "rms_displacement_along_one_axis_at_0_K_Å": {"Pr": 0.036, "Te": 0.038, "Cl": 0.053}, "rms_displacement_by_axis_at_298_K_Å": {"Pr": {"c": 0.086, "perpendicular to c": 0.088}, "Te": {"c": 0.085, "perpendicular to c": 0.092}, "Cl": {"c": 0.099, "perpendicular to c": 0.095}}}, "ground_state": {"method": "r²SCAN+rVV10", "program": "our DFT code", "energy_above_hull_meV_per_atom": 0, "magnetic_order_without_4f_moments": "none"}, "notes_on_the_results": {"notes": ["The optical frequencies at Γ are without the shift of the longitudinal modes, which takes none above the highest.", "The zone's boundary is listed only where a wave doubles the cell. The softest mode there has 60% of its kinetic energy on Te and 40% on Pr, and moves the atoms mostly perpendicular to c. Te moves furthest.", "The spectrum has no gap wider than 6 cm⁻¹.", "The remaining notes are on the crystal's structure and ground state.", "The ground state's band edges weren't searched for again with spin–orbit coupling, so its gap with that may be too wide.", "At its size, the gap in r²SCAN+rVV10 is typically 20 to 40% too narrow, by our tests, and can be under half the real one."]}, "run_times": {"this_property": ["Our DFT code, r²SCAN+rVV10 single point (6 atoms, 512 k-points): 13 s on 4 vCPUs (AMD EPYC).", "Our DFT code, r²SCAN+rVV10 single point, 25 runs: from 14 s (6 atoms, 512 k-points) to 92 s (24 atoms, 128 k-points) on 16 vCPUs (AMD EPYC), summing to 15 min.", "Our DFT code, r²SCAN DFPT permittivity and Born charges with their ground state (6 atoms, 216 k-points, 288-point k-mesh for the field's response in a reduced basis, 1,440-point k-mesh for the sum of the electric susceptibility): 99 s on 16 vCPUs (AMD EPYC).", "phonopy, phonon spectrum and thermal properties from given force constants (6 atoms): 2 s on 4 vCPUs (Intel Xeon).", "phonopy, phonon density of states from given force constants (6 atoms): 2 s on 4 vCPUs (Intel Xeon).", "phonopy, phonon dispersion from given force constants (6 atoms): 1 s on 4 vCPUs (Intel Xeon).", "Together these used 4.5 vCPU-hours."]}}